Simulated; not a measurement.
{"formula": "Tl2Mn2ZrS4", "space_group": "C2/m", "property": "band gap", "method": {"name": "HSE06, without phonons or spin–orbit coupling", "program": "dft", "known_error": "In our tests HSE06 left no gap in two magnets that are measured to have one of about 1 eV or more."}, "notes": ["The calculation keeps the crystal's symmetry, so it could miss a gap that needs orbitals or charges to order, or atoms to pair.", "The remaining notes are on the crystal's structure and ground state.", "r²SCAN can give a metal moments that are too large, or that the real one lacks, and can choose the wrong order."], "caution": "The crystal's structure or ground state is in some doubt; see the notes after the results.", "structure": {"cell": {"a": 14.147, "b": 3.808, "c": 7.747, "beta": 106.61}, "sites": [["Tl", "4i", 0.1304, 0, 0.5288], ["Mn", "4i", 0.3293, 0, 0.0292], ["Zr", "2a", 0, 0, 0], ["S", "4i", 0.1961, 0, 0.1634], ["S", "4i", 0.4867, 0, 0.2305]], "relaxed_in": "r²SCAN", "starting_structure": "a calculated one from the Alexandria database"}, "values": {"band_gap_eV": 0.0}, "ground_state": {"method": "r²SCAN", "program": "dft", "energy_above_hull_meV_per_atom": 91, "band_gap_eV": 0.0, "band_gap_with_spin_orbit_eV": 0.0, "magnetic_order": "antiferromagnetic"}, "notes_on_the_results": {"notes": ["The valence and conduction bands overlap, by at least 0.22 eV.", "The remaining notes are on the crystal's structure and ground state.", "The ground state's bands, in r²SCAN, touch or overlap only slightly, and that functional can close a real gap.", "Spin–orbit coupling takes the ground state's density of states at the Fermi level from 0.17 to 0.26 per eV per atom."]}, "run_times": {"this_property": ["HSE06 single point with band energies, 2 runs (18 atoms, 40 k-points, bands at 11 k-points, spin-polarised): 82 s to 2.9 min each on 32 vCPUs (Intel Xeon).", "PBEsol+U single point, 2 runs (18 atoms, 8 k-points, spin-polarised): 10 to 12 s each on 4 vCPUs (Intel Xeon).", "PBEsol+U search for the lowest filling of the orbitals (18 atoms, 8 k-points, spin-polarised, light settings): 15 s on 4 vCPUs (Intel Xeon).", "Together these used 2.3 vCPU-hours."]}}